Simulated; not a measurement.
{"formula": "K2NHS2O7", "space_group": "P2_1/c", "property": "electric field gradients and quadrupole couplings", "method": {"name": "r²SCAN", "program": "dft", "known_error": "In our tests on 74 crystals, 83 quadrupole couplings of various elements lay typically 10% from the measured ones, and within 25% four times in five, though small ones can be far off."}, "notes": ["The gradients are for atoms at rest. Vzz is the tensor's principal value of largest size. A coupling is the size of eQVzz/h, for the isotope's tabulated quadrupole moment Q (Stone, IAEA, INDC(NDS)-0833, 2021). A site's number counts its element's sites in the structure's order.", "Our tests had no ²H, and no ¹⁴N in a molecule. Where water or a CH₃, NH₃ or NH₄ group turns, a measured coupling is an average, and can be far smaller.", "The remaining notes are on the crystal's structure and ground state.", "The gap in r²SCAN is typically 20 to 30% too narrow, by our tests."], "caution": "Some of these results are doubtful; see the notes after them.", "structure": {"cell": {"a": 7.505, "b": 10.064, "c": 10.949, "beta": 109.78}, "sites": [["K", "4e", 0.0425, 0.2487, 0.0138], ["K", "4e", 0.3454, 0.5993, 0.8165], ["N", "4e", 0.3105, 0.0048, 0.8489], ["H", "4e", 0.3559, 0.5582, 0.4271], ["S", "4e", 0.0822, 0.5447, 0.2682], ["S", "4e", 0.4384, 0.242, 0.8717], ["O", "4e", 0.0277, 0.0161, 0.1477], ["O", "4e", 0.0186, 0.0291, 0.6475], ["O", "4e", 0.1124, 0.6859, 0.2536], ["O", "4e", 0.3007, 0.1324, 0.907], ["O", "4e", 0.3694, 0.6915, 0.5685], ["O", "4e", 0.3797, 0.2487, 0.2319], ["O", "4e", 0.3942, 0.1436, 0.437]], "relaxed_in": "r²SCAN", "starting_structure": "a measured one from the Crystallography Open Database"}, "values": {"sites": {"K1": {"Vzz_1e21_V_per_m2": 1.23, "asymmetry": 0.35, "isotope": "39K", "quadrupole_coupling_size_MHz": 1.79, "highest_NQR_line_MHz": 0.913}, "K2": {"Vzz_1e21_V_per_m2": 2.11, "asymmetry": 0.21, "isotope": "39K", "quadrupole_coupling_size_MHz": 3.08, "highest_NQR_line_MHz": 1.55}, "N": {"Vzz_1e21_V_per_m2": -13.0, "asymmetry": 0.96, "Vzz_axis": "at 54° to the line to its nearest atom, an H", "isotope": "14N", "quadrupole_coupling_size_MHz": 6.44, "highest_NQR_line_MHz": 6.38}, "H": {"Vzz_1e21_V_per_m2": 3.03, "asymmetry": 0.19, "isotope": "2H", "quadrupole_coupling_size_MHz": 0.209, "highest_NQR_line_MHz": 0.167}, "S1": {"Vzz_1e21_V_per_m2": 3.77, "asymmetry": 0.08, "isotope": "33S", "quadrupole_coupling_size_MHz": 6.32, "highest_NQR_line_MHz": 3.16}, "S2": {"Vzz_1e21_V_per_m2": 6.47, "asymmetry": 0.14, "isotope": "33S", "quadrupole_coupling_size_MHz": 10.9, "highest_NQR_line_MHz": 5.45}, "O1": {"Vzz_1e21_V_per_m2": 12.4, "asymmetry": 0.21, "isotope": "17O", "quadrupole_coupling_size_MHz": 7.69, "highest_NQR_line_MHz": 2.29}, "O2": {"Vzz_1e21_V_per_m2": 12.3, "asymmetry": 0.25, "isotope": "17O", "quadrupole_coupling_size_MHz": 7.64, "highest_NQR_line_MHz": 2.27}, "O3": {"Vzz_1e21_V_per_m2": 12.2, "asymmetry": 0.25, "isotope": "17O", "quadrupole_coupling_size_MHz": 7.58, "highest_NQR_line_MHz": 2.25}, "O4": {"Vzz_1e21_V_per_m2": 20.9, "asymmetry": 0.99, "isotope": "17O", "quadrupole_coupling_size_MHz": 12.9, "highest_NQR_line_MHz": 3.42}, "O5": {"Vzz_1e21_V_per_m2": 12.8, "asymmetry": 0.22, "isotope": "17O", "quadrupole_coupling_size_MHz": 7.9, "highest_NQR_line_MHz": 2.35}, "O6": {"Vzz_1e21_V_per_m2": 12.6, "asymmetry": 0.26, "isotope": "17O", "quadrupole_coupling_size_MHz": 7.78, "highest_NQR_line_MHz": 2.31}, "O7": {"Vzz_1e21_V_per_m2": 12.6, "asymmetry": 0.26, "isotope": "17O", "quadrupole_coupling_size_MHz": 7.8, "highest_NQR_line_MHz": 2.31}}}, "ground_state": {"method": "r²SCAN", "program": "dft", "energy_above_hull_meV_per_atom": 170, "magnetic_order": "none"}, "notes_on_the_results": {"notes": ["By Löwdin's projections, N's p orbital along the axis of Vzz holds 1.72 electrons, and the two across it 1.09 each on average. These counts move charge from anions to cations, so they compare only between sites with like neighbours, and to about 0.03 electron. In our tests such counts followed large changes of a gradient, but not always those of about 10%.", "Where the asymmetry is near 1, Vzz's sign and axis say little."]}, "run_times": {"this_property": ["r²SCAN single point with electric field gradients (52 atoms, 48 k-points): 22 s on 16 vCPUs (AMD EPYC).", "r²SCAN single point (52 atoms, 48 k-points): 37 s on 16 vCPUs (AMD EPYC).", "Together these used 16 vCPU-minutes."]}}